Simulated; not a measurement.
{"formula": "CsAuCl3", "space_group": "I4/mmm", "property": "the band gap in LAK, TASK, mTASK or HLE17, semilocal stand-ins for a hybrid", "method": {"name": "a meta-GGA made for gaps, starting from the crystal as relaxed in r²SCAN+rVV10", "program": "VASP 6.6.1", "settings": {"functional": "LAK"}, "run_in": "LAK", "in_general": "Each meta-GGA is self-consistent on the ground state's structure and magnetic order, without spin–orbit coupling. In our tests against measured gaps, mean errors for s–p semiconductors and wide-gap insulators were: TASK +0.1 and −0.5 eV, mTASK +0.4 and +0.5, LAK −0.2 and −2.4, HLE17 −0.3 and −1.7, and r²SCAN −0.6 and −2.5. All were low for oxides with empty d shells, and TASK averaged −0.7 in oxides and fluorides. VASP gives the levels, and our own scripts find the band edges. Any check in GPAW calls Libxc through a wrapper of our own for LAK and HLE17, and makes some of its PAW files afresh."}, "structure": {"cell": {"a": 7.342, "c": 10.799}, "sites": [["Cs", "4d", 0, 0.5, 0.25], ["Au", "2a", 0, 0, 0], ["Au", "2b", 0, 0, 0.5], ["Cl", "4e", 0, 0, 0.2143], ["Cl", "8h", 0.2744, 0.2744, 0]], "relaxed_in": "r²SCAN+rVV10", "starting_structure": "a measured one from the Crystallography Open Database"}, "values": {"band_gap_in_LAK_in_eV": 0.56, "excess_of_the_least_direct_gap_over_the_band_gap_in_LAK_in_eV": 0.04}, "notes_on_the_results": {"notes": ["Band gap in LAK, by VASP, on the structure that r²SCAN+rVV10 gave: 0.56 eV, indirect, from a point near k = (0.39, 0, 0) to a point near k = (0.5, 0, 0). At their nearest, the two edges' k-points lie 0.10 Å⁻¹ apart. The least direct gap is 0.61 eV, at a point near k = (0.46, 0, 0). Here k is in the reciprocal axes of the conventional cell.", "Band gap in r²SCAN+rVV10 itself, by our DFT code in the ground state: 0.55 eV, indirect, from a point near k = (0.4, 0, 0) to a point near k = (0.5, 0, 0)."]}, "run_times": {"this_calculation": ["VASP, LAK ground state and band-edge search (10 atoms, 75 k-points): 6.2 min on 16 vCPUs (Intel Xeon)."]}}